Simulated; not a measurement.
{"formula": "AuBi3", "space_group": "P2_1/m", "property": "electric field gradients and quadrupole couplings", "method": {"name": "r²SCAN+rVV10", "program": "dft", "known_error": "These runs use's own PAW data, which differ from the ground state's."}, "notes": ["Spin–orbit coupling is left out, which can move the gradients at and beside Au and Bi. In our tests it moved some heavy elements' by next to nothing, and Bi's in Bi₂Se₃ by over half."], "caution": "Some of these results are doubtful; see the notes after them.", "values": {"sites": {"Au": {"Vzz_1e21_V_per_m2": 5.24, "asymmetry": 0.52, "isotope": "197Au", "quadrupole_coupling_size_MHz": 69.3, "highest_NQR_line_MHz": 36.2}, "Bi1": {"Vzz_1e21_V_per_m2": -22.6, "asymmetry": 0.64, "Vzz_axis": "at 90° to its shortest bond (to Au)", "isotope": "209Bi", "quadrupole_coupling_size_MHz": 230, "highest_NQR_line_MHz": 37.1}, "Bi2": {"Vzz_1e21_V_per_m2": 14.3, "asymmetry": 0.12, "Vzz_axis": "at 27° to its shortest bond (to Au)", "isotope": "209Bi", "quadrupole_coupling_size_MHz": 146, "highest_NQR_line_MHz": 24.3}, "Bi3": {"Vzz_1e21_V_per_m2": -16.3, "asymmetry": 0.28, "Vzz_axis": "at 76° to its shortest bond (to Au)", "isotope": "209Bi", "quadrupole_coupling_size_MHz": 166, "highest_NQR_line_MHz": 27.5}}}, "structure": {"cell": {"a": 6.677, "b": 4.031, "c": 8.711, "beta": 103.38}, "sites": [["Au", "2e", 0.2343, 0.25, 0.1826], ["Bi", "2e", 0.4165, 0.25, 0.7039], ["Bi", "2e", 0.7968, 0.25, 0.06], ["Bi", "2e", 0.8337, 0.25, 0.5876]], "relaxed_in": "r²SCAN+rVV10", "starting_structure": "a calculated one from the Alexandria database"}, "ground_state": {"method": "r²SCAN+rVV10", "program": "dft", "energy_above_hull_meV_per_atom": 71, "magnetic_order": "none"}, "notes_on_the_results": {"notes": ["The gradients are for atoms at rest. Vzz is the tensor's principal value of largest size. A coupling is the size of eQVzz/h, for the isotope's tabulated quadrupole moment Q (Stone, IAEA, INDC(NDS)-0833, 2021, and for Bi arXiv:2503.19488). A site's number counts its element's sites in the structure's order.", "By Löwdin's projections in the DFT code, Bi1's p orbital along the axis of Vzz holds 1.07 electrons, and the two across it 1.03 each on average; Bi2's p orbital along the axis of Vzz holds 0.99 electrons, and the two across it 1.06 each on average; Bi3's p orbital along the axis of Vzz holds 1.10 electrons, and the two across it 1.05 each on average. These counts move charge from anions to cations, so they compare only between sites with like neighbours, and to about 0.03 electron. In our tests an imbalance of under 0.2 electron followed the gradient poorly.", "The gradient at Au is less sure than the known error says. Those of linear gold(I) were 11 to 38% too small, and those of square-planar gold(III) up to 1.9 mm/s off, most of all where the measured one is near zero.", "At Au, a coarser mesh of k-points may change the gradient by up to a quarter, or by 0.04 × 10²¹ V/m² where it is small.", "The remaining notes are on the crystal's structure and ground state.", "Learned potentials relaxed some other structures of this formula and put them higher, and DFT didn't calculate them, so one may still be lower."]}, "run_times": {"this_property": ["r²SCAN+rVV10 single point with electric field gradients (8 atoms, 1,690 k-points): 1.9 min on 16 vCPUs (Intel Xeon).", "r²SCAN+rVV10 single point with electric field gradients on a coarser k-mesh as a check (8 atoms, 864 k-points): 3.0 min on 4 vCPUs (Intel Xeon).", "r²SCAN+rVV10 single point (8 atoms, 400 k-points): 15 s on 16 vCPUs (AMD EPYC).", "Together these used 47 vCPU-minutes."]}}